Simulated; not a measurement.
{"formula": "Sr3Sc2O6", "space_group": "I4/mmm", "property": "quasiparticle band gap", "method": {"name": "G₀W₀ from r²SCAN, without phonons or spin–orbit coupling, but for the values that name the coupling", "program": "dft", "known_error": "In our tests on 25 oxides such as SnO₂, CaO and LaAlO₃, G₀W₀ from r²SCAN missed 12 measured band gaps by 0.4 eV on average, either way, and lay 0.3 above 13 edges of absorption."}, "notes": ["For the gap with spin–orbit coupling, each band edge is moved as the coupling moves it in r²SCAN.", "Excitons absorb light below this gap: by some tens of meV in a covalent semiconductor, by up to several tenths of an eV in an oxide, and by 1 to 4 eV where molecular ions or separate groups, such as NO₂⁻ or VO₄³⁻, hold them.", "The DFT code gives the quasiparticle levels, and our own scripts extrapolate them in plane waves and k-points and interpolate them onto a denser mesh of k-points.", "Coordinates of k are in the reciprocal axes of the conventional cell."], "structure": {"cell": {"a": 4.056, "c": 20.066}, "sites": [["Sr", "2a", 0, 0, 0], ["Sr", "4e", 0, 0, 0.1811], ["Sc", "4e", 0, 0, 0.3986], ["O", "4e", 0, 0, 0.3013], ["O", "8g", 0, 0.5, 0.0826]], "relaxed_in": "r²SCAN", "starting_structure": "a calculated one, made by putting other elements into a structure from the Materials Project or the Crystallography Open Database and relaxing it with the learned potential PET-OMat"}, "values": {"band_gap_eV": 4.67, "gap_type": "direct", "valence_top_at": "zone-boundary point k = (0.5, 0.5, 0.5)", "conduction_bottom_at": "zone-boundary point k = (0.5, 0.5, 0.5)", "least_direct_gap_eV": 4.67, "numerical_error_eV": 0.11, "quasiparticle_weight_at_valence_top": 0.76, "quasiparticle_weight_at_conduction_bottom": 0.83, "gap_between_the_same_states_in_r²SCAN_eV": 3.03, "gap_between_the_same_states_with_bare_exchange_eV": 12.5, "band_gap_with_spin_orbit_eV": 4.67, "least_direct_gap_with_spin_orbit_eV": 4.67}, "ground_state": {"method": "r²SCAN", "program": "dft", "energy_above_hull_meV_per_atom": 35, "band_gap_eV": 3.03, "magnetic_order": "none"}, "notes_on_the_results": {"notes": ["On 72 k-points, with the screening and the empty bands cut off at 100 eV, G₀W₀'s gap is an unconverged 4.09 eV. Extrapolating the mesh, from 36 and 72 points, changes that by −0.01 eV. Extrapolating the basis, by runs with harder PAW files and cutoffs of up to 260 eV on a coarser mesh, and by a remainder that is fitted to higher cutoffs in small cells, changes it by +0.58 eV. An edge lies between the mesh's points, where the correction is interpolated. The numerical error is about ±0.11 eV, mostly from the basis.", "Spin–orbit coupling changes r²SCAN's gap by under 0.02 eV."]}, "run_times": {"this_property": ["G₀W₀@r²SCAN quasiparticle energies with their ground state, 4 runs (11 atoms): from 16 s (16 k-points, 419 bands, 100 eV screening cutoff) to 60 s (16 k-points, 839 bands, 165 eV screening cutoff) on 4 vCPUs (Intel Xeon), summing to 2.2 min.", "G₀W₀@r²SCAN quasiparticle energies with their ground state, 2 runs (11 atoms): 11 s (72 k-points, 419 bands, 100 eV screening cutoff) and 56 s (16 k-points, 1,616 bands, 260 eV screening cutoff) on 16 vCPUs (AMD EPYC).", "r²SCAN single point with band energies, 2 runs (11 atoms, 64 k-points): 5 s (bands at 12 k-points) and 5 s (bands at 1 k-point) on 4 vCPUs.", "r²SCAN+SOC single point with band energies (11 atoms, 64 k-points, with a search for the band edges over many further k-points): 31 s on 4 vCPUs (Intel Xeon 6975P-C).", "Together these used 29 vCPU-minutes."]}}